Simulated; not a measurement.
{"step": "Mo(NH2)(CO)* → Mo(NH)(CO)* + H*", "face": "β-Mo₂N(001)", "about": "Part of a network of reactions for the thermal atomic layer deposition of Mo2N on itself. The slab was cut from the crystal at rev-vdW-DF2's lattice (a = 4.244, c = 7.987 Å), and is 10.3 Å thick, with its lowest 67% of atoms held and Mo and N outermost. In rev-vdW-DF2 it had the lowest surface energy of 12 endings with the film's own formula, of 8 low-index faces that aren't polar, each in its smallest cell. In rev-vdW-DF2's tests of this slab with Cl, CO and an adatom, a finer k-mesh than the energies' moved an energy of adsorption by up to 0.03 eV (1.3%), a wider cell (where the site was the same) by 0.01 eV (0.4%), and more held layers by 0.01 eV (0.6%), where the percentages are of those energies' mean size. In rev-vdW-DF2 3.5% of the bulk crystal's phonon modes are imaginary, down to 125i cm⁻¹, so it may distort, though this slab didn't. By that functional's static energies this ending would take up more N wherever the film is stable, so a lone fragment here binds to a face that would probably be partly covered. Vibrations are taken on a rigid slab, so by the reduced mass the stretch of a bond to one of its N, other than H's, can be a quarter or more too low. The film is taken to be this form of the crystal, though it may grow in another, or be amorphous.", "method": "Plane-wave PAW DFT in our DFT code. rev-vdW-DF2 made the structures and vibrations, from starts that learned potentials proposed, and r²SCAN+rVV10, optB88-vdW and RPBE are single points on those structures. optB88-vdW is close kin to rev-vdW-DF2, so their agreement shows little, and RPBE has no dispersion, so it binds large fragments too weakly. A star marks what is adsorbed. Each fragment is alone in its cell on a clean face, where a film that grows is crowded and rough. Energies are electronic, with no zero-point energy unless they say so. The slab is Mo72N36, with its lowest 72 atoms held, in a cell of 1.08 nm² by 27.5 Å, with a dipole correction. Its k-mesh is 2×2 shifted for structures and 3×3 shifted for energies, which are extrapolated from a Gaussian smearing of 0.2 eV. Each energy had a search for lower electronic states. rev-vdW-DF2's also tested for a magnet, and the other methods have spin only where it found one. Wavenumbers are with the slab held still, so by the reduced mass the stretch of a bond to one of its atoms is too low, by up to about half where that atom is much the lighter. Reactants and products are each at their lowest found, and apart, from runs that aren't among those timed here. Atoms count as bonded within 1.22 times the sum of their covalent radii plus 0.1 Å, and hollows of different stacking aren't told apart.", "search": "The learned potential PET-MAD began 18 scans and 40 guesses with the bonds half made, and refined the lowest, which it also tried at 24 other places. Another learned potential climbed from 32 copies of the lowest tops. DFT tried 3 of the lowest paths, and a lower one may exist. Moves between sites and conformers are taken to be faster than the step. One calculator jumped between all these structures, which is the likely cause of any warning on its trajectory's energy.", "known_errors": ["Against 15 barriers of small molecules on Ru, Rh, Ir and NiAl, derived from measurements (three are those of functionals that match molecular beams, one of them RPBE), the mean absolute error was 0.41 eV (46% of the mean size) in rev-vdW-DF2, 0.50 (55%) in r²SCAN+rVV10, 0.35 (39%) in optB88-vdW and 0.16 (18%) in RPBE. On average rev-vdW-DF2 put the 7 from the gas 0.56 eV (77%) too low, the 5 splittings on the surface 0.29 eV (31%) too low and the 3 recombinations 0.28 eV (22%) too high. In rev-vdW-DF2, 29 differences between them of over 0.2 eV (0.87 on average) were 58% off, and 86% had the right sign. So rev-vdW-DF2 missed our pass mark (0.2 eV and 25%, with differences under 50% off and 85% right in sign). RPBE met it. Trends between faces are barely tested. No measured case had a halogen, a precursor or a large ligand, or was on Mo or a silicide.", "In all 26 whole reactions that were checked against tabulated enthalpies (of metal halides, carbonyls and RuO₄), all four methods put the way from the gaseous precursor to the film too far uphill, by a mean 1.6 to 1.9 eV a molecule (47% to 57% of the mean size). Their spread doesn't show this error, and how it's shared among the steps is unknown.", "A random 162 steps were searched again on PET-MAD alone, about three times as hard and from another seed. In rev-vdW-DF2 its top was over 0.1 eV lower (about 14% of a typical barrier) in 24, and that much higher in 11. Only 10 of the lower ones were converged saddles that lead to the products, and those were at most 0.5 eV lower.", "As a test of the program alone, VASP made r²SCAN+rVV10 single points on the same structures for 1099 steps of smaller fragments without spin. Its barriers differed from our DFT code's by a mean 0.004 eV (0.6% of their mean size), and by at most 0.03."], "outcome": "The top is a saddle that was converged on DFT's forces, with a negative curvature along its mode. DFT relaxations from its two sides gave the structures before and after it. Those could stop at 0.05 eV/Å, so either may be a shelf and no true minimum.", "top_above_the_reactants_eV": {"rev-vdW-DF2": 1.29, "r²SCAN+rVV10": 1.33, "optB88-vdW": 1.37, "RPBE": 1.6, "range": "0.31 eV, 22% of their mean size (0.08 eV without RPBE)"}, "reaction_energy_eV": {"rev-vdW-DF2": 0.02, "r²SCAN+rVV10": 0.01, "optB88-vdW": 0.08, "RPBE": 0.27, "range": "0.26 eV, of values near zero (0.07 eV without RPBE)", "signs": "too near zero to tell"}, "rates": {"about": "By transition-state theory, at kT/h over the highest in free energy of the top and the two sides, with no tunnelling, diffusion or count of equivalent paths. Where two fragments meet, a constant is per site, and is to be multiplied by both coverages. The adsorbate's atoms vibrate harmonically on a rigid slab, with imaginary modes and those under 50 cm⁻¹ raised to that, which understates the entropy of what is loosely bound.", "°C": [200, 300, 400], "forward": {"rev-vdW-DF2_zero_point_change_to_the_top_eV": -0.21, "rev-vdW-DF2_prefactor_over_the_top_at_300_°C_per_s": "7.9e+12", "log10_rate_constant_per_s": {"rev-vdW-DF2": [1.4, 3.4, 4.9], "r²SCAN+rVV10": [0.9, 3.1, 4.6], "optB88-vdW": [0.5, 2.7, 4.3], "RPBE": [-1.9, 0.7, 2.6], "range": [3.3, 2.7, 2.3], "range_without_RPBE": [0.9, 0.7, 0.6]}}, "backward": {"rev-vdW-DF2_zero_point_change_to_the_top_eV": -0.02, "rev-vdW-DF2_prefactor_over_the_top_at_300_°C_per_s": "1.0e+13", "log10_rate_constant_per_s": {"rev-vdW-DF2": [-0.3, 2.0, 3.7], "r²SCAN+rVV10": [-1.0, 1.5, 3.3], "optB88-vdW": [-0.6, 1.8, 3.5], "RPBE": [-1.1, 1.4, 3.2], "range": [0.8, 0.6, 0.5], "range_without_RPBE": [0.7, 0.5, 0.4]}}}, "in_rev-vdW-DF2": {"apart": {"Mo(NH2)(CO)*": "Mo to 3 Mo and 1 N; C to 2 Mo; O to 1 Mo; N to 1 Mo", "Mo(NH)(CO)*": "Mo to 4 Mo and 1 N; C to 1 Mo; O to 1 Mo; N to 2 Mo", "H*": "H to 4 Mo"}, "along_the_path": {"before": {"eV_against_the_top_on_the_structures_mesh": -1.28, "parting_N4–H5_Å": 1.02, "bonded": "Mo to 3 Mo and 1 N; C to 2 Mo; O to 2 Mo; N to 1 Mo"}, "top": {"eV_against_the_top_on_the_structures_mesh": 0.0, "parting_N4–H5_Å": 1.34, "bonded": "Mo to 4 Mo and 1 N; C to 2 Mo; O to 2 Mo; N to 2 Mo; H to 1 Mo"}, "after": {"eV_against_the_top_on_the_structures_mesh": -0.81, "parting_N4–H5_Å": 2.31, "bonded": "Mo to 4 Mo and 1 N; C to 2 Mo; O to 2 Mo; N to 2 Mo; H to 2 Mo"}}, "at_the_top": {"bonds_to_the_slab_Å": {"Mo1–N(s)": [2.0], "Mo1–Mo(s)": [2.51, 2.6, 3.05, 3.1], "C2–Mo(s)": [2.4, 2.41], "O3–Mo(s)": [2.25, 2.46], "N4–Mo(s)": [2.21, 2.41], "H5–Mo(s)": [1.94]}, "own_bonds_Å": {"Mo1–C2": 1.99, "C2–O3": 1.29, "Mo1–N4": 2.16, "N4–H5": 1.34, "N4–H6": 1.03}, "bader_charge_e": -1.1, "bader_charges_e": {"Mo1": 0.85, "C2": 0.05, "O3": -1.16, "N4": -1.24, "H5": 0.04, "H6": 0.36}, "work_function_eV": {"clean": 4.15, "with_it": 3.87}, "d_band_centre_of_the_bonded_atoms_when_clean_eV": -0.3, "largest_move_of_a_slab_atom_Å": 0.44, "wavenumbers_cm-1": "1199i 108 139 147 224 245 268 323 413 431 468 479 540 697 867 1285 1380 3348", "structure_Å": "Mo1 0.00 0.00 1.49; C2 1.99 0.03 1.36; O3 3.27 0.00 1.47; N4 -2.16 -0.08 1.52; H5 -3.20 0.53 0.94; H6 -2.70 -0.25 2.38; Mo(s) -2.05 1.53 -0.27; Mo(s) 1.03 -1.44 -0.28; N(s) -0.58 0.09 -0.43; Mo(s) -2.07 -1.47 -0.21; Mo(s) 1.10 1.64 -0.20; Mo(s) 3.98 1.52 -0.32; Mo(s) 3.91 -1.32 -0.25"}}, "run_times": ["a search for a fragment's poses with the learned potential PET-MAD (114 atoms): 822 s on 16 vCPUs (AMD EPYC).", "a search for a step's saddles with the learned potential PET-MAD (114 atoms): 2,233 s on 16 vCPUs (Intel Xeon).", "rev-vdW-DF2 search for a saddle and its ends in our DFT code, with the learned potential PET-MAD choosing the steps (114 atoms): 1,392 s on 16 vCPUs (AMD EPYC).", "rev-vdW-DF2 relaxation of a slab in our DFT code (108 atoms): 56 s on 16 vCPUs (AMD EPYC).", "rev-vdW-DF2 single point on a slab in our DFT code, with a search for lower electronic states, 3 runs (108 to 114 atoms): 31 to 1,487 s each on 16 vCPUs (AMD EPYC, Intel Xeon).", "r²SCAN+rVV10 single point on a slab in our DFT code, with a search for lower electronic states, 2 runs (108 to 114 atoms): 227 to 302 s each on 16 vCPUs (AMD EPYC, Intel Xeon).", "optB88-vdW single point on a slab in our DFT code, with a search for lower electronic states, 2 runs (108 to 114 atoms): 95 to 126 s each on 16 vCPUs (Intel Xeon).", "RPBE single point on a slab in our DFT code, with a search for lower electronic states, 2 runs (108 to 114 atoms): 68 to 122 s each on 16 vCPUs (AMD EPYC, Intel Xeon).", "searches for saddles and their ends with a learned potential, and not DFT (114 atoms): 18 s on one shared H100.", "rev-vdW-DF2 force constants of an adsorbate by finite differences in our DFT code (114 atoms): 2,098 s on 16 vCPUs (Intel Xeon)."]}